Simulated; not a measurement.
{"formula": "Mg5Ga3", "space_group": "Cmmm", "property": "relaxed structure and formation energy", "method": {"name": "r²SCAN", "program": "dft", "known_error": "On alloys and other crystals with few anions or none in our tests, it missed measured formation enthalpies by 0.05 eV per atom and volumes by 1.5% on average. Its competing phases and elements may have used any of our builds. Put on one zero, their energies agreed within 0.13 meV per atom in nine of ten, but about one magnetic run in fifty ended in another state."}, "notes": ["The hull is built from a list of measured and predicted phases of these elements, in the same method. Most of those were relaxed by a learned potential and then loosely by DFT, which in a few left the potential's cell as it was.", "The states at the Fermi level are averaged over about 0.1 eV.", "A label such as Mg1 counts that element's sites, in the structure's order.", "The formation energy is relative to hcp Mg and α-Ga."], "values": {"formation_energy_eV_per_atom": -0.106, "energy_above_hull_meV_per_atom": 53, "cohesive_energy_eV_per_atom": 2.24, "band_gap_eV": 0.0, "states_at_fermi_level_per_eV_per_atom": 0.32, "unenhanced_sommerfeld_coefficient_mJ_per_K2_per_mol_of_atoms": 0.76, "density_g_per_cm3": 3.54, "volume_Å3_per_atom": 19.38, "magnetic_order": "none", "dimensions_of_bonding": 3, "is_polar": false, "nearest_neighbours_Å": {"Mg–Ga": 2.8}, "neighbours": {"Mg1": "4 Ga at 2.92 Å and 8 Mg (4 at 2.99 and 4 at 3.15 Å) [cuboctahedron]", "Mg2": "6 Ga (4 at 2.98 and 2 at 2.99 Å) and 6 Mg (2 at 2.99 and 4 at 3.11 Å) [cuboctahedron]", "Mg3": "6 Ga (2 at 2.80, 2 at 2.99 and 2 at 3.03 Å) and 6 Mg (4 at 3.11 and 2 at 3.15 Å)", "Ga1": "8 Mg (4 at 2.80 and 4 at 2.99 Å) and 4 Ga at 3.30 Å [distorted cuboctahedron]", "Ga2": "10 Mg at 2.92 to 3.03 Å and 2 Ga at 3.30 Å [cuboctahedron]"}, "lowest_mixture_of_other_formulas": [{"formula": "Mg2Ga", "space_group": "P-62c", "share_of_atoms": 0.75, "formation_energy_eV_per_atom": -0.154, "structure_is_from": "the Materials Project"}, {"formula": "MgGa", "space_group": "Cmcm", "share_of_atoms": 0.25, "formation_energy_eV_per_atom": -0.173, "structure_is_by_analogy": true}], "energy_above_that_mixture_meV_per_atom": 53}, "structure": {"cell": {"a": 8.058, "b": 8.829, "c": 4.359}, "sites": [["Mg", "2a", 0, 0, 0], ["Mg", "4e", 0.25, 0.25, 0], ["Mg", "4h", 0.2815, 0, 0.5], ["Ga", "2b", 0.5, 0, 0], ["Ga", "4j", 0, 0.22, 0.5]], "relaxed_in": "r²SCAN", "before_relaxation": {"source": "a calculated one from the Alexandria database", "space_group": "Cmmm", "cell": {"a": 8.342, "b": 8.888, "c": 4.298}, "sites": [["Mg", "2a", 0, 0, 0], ["Mg", "4e", 0.25, 0.25, 0], ["Mg", "4h", 0.2756, 0, 0.5], ["Ga", "2b", 0.5, 0, 0], ["Ga", "4j", 0, 0.2293, 0.5]]}}, "notes_on_the_results": {"notes": ["DFT reaches this structure both by itself and after a learned potential has taken the relaxation's first steps. No distortion of lower symmetry was looked for, except any that an order of spins or orbitals brings, so the crystal may be unstable against one.", "Another structure of this formula, one built by analogy with a form of Ca₅Ga₃, in space group I4/mcm, lies 23 meV per atom below the crystal. That structure has a formation energy of −0.129 eV per atom and 20.0 Å³ per atom, and is listed with 16 atoms in its primitive cell. On its own mesh of k-points, that structure's gap is zero in r²SCAN.", "No lower state came from starting with parallel or opposed spins."]}, "run_times": {"relaxation_and_ground_state": ["The learned potential PET-MAD, first guess at the structure, which DFT may not use (8 atoms): 15 s on 4 vCPUs (AMD EPYC).", "r²SCAN single point, 9 runs (8 atoms): from 3 s (200 k-points, light settings) to 22 s (200 k-points, spin-polarised, light settings) on 4 vCPUs, summing to 97 s.", "r²SCAN single point, 3 runs (16 atoms, 96 k-points, spin-polarised, light settings): 4 to 10 s each on 16 vCPUs, summing to 19 s.", "r²SCAN relaxation, 2 runs (8 atoms): 8 s (588 k-points, 5 steps) and 9 s (250 k-points, 11 steps) on 16 vCPUs (AMD EPYC).", "r²SCAN relaxation (8 atoms, 120 k-points, 4 steps): 11 s on 4 vCPUs (Intel Xeon).", "r²SCAN single point with band energies (8 atoms, 300 k-points, bands at 247 k-points): 10 s on 16 vCPUs (Intel Xeon).", "Together these used 20 vCPU-minutes."]}}